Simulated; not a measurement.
{"formula": "LuNi4Au", "space_group": "F-43m", "property": "magnetic moments under pressure", "method": {"name": "r²SCAN, from cells of slightly less and more volume with the shape and atoms relaxed, at 0 K", "program": "dft", "known_error": "In our tests of r²SCAN on three strongly magnetic metals, the net moment's fall with pressure was within 12% of the measured one in two of them, but three times too small in YFe₂, and in 29 crystals whose d ln m/d ln V was 1 or more, another meta-GGA found no magnetic order in half, and typically differed by a factor of two in the rest."}, "notes": ["The values leave out spin–orbit coupling."], "caution": "The crystal's structure or ground state is in some doubt; see the notes after the results.", "structure": {"cell": {"a": 6.855}, "sites": [["Lu", "4a", 0, 0, 0], ["Ni", "16e", 0.6242, 0.6242, 0.6242], ["Au", "4c", 0.25, 0.25, 0.25]], "relaxed_in": "r²SCAN", "starting_structure": "a calculated one from the Materials Project"}, "values": {"log_moment_slope_with_log_volume": 2.54, "hydrostatic_bulk_modulus_GPa": 168}, "ground_state": {"method": "r²SCAN", "program": "dft", "energy_above_hull_meV_per_atom": 4, "magnetic_order": "ferromagnetic"}, "notes_on_the_results": {"notes": ["With 2% less and more volume (steps of 0.02 in ln V), and the shape and atoms relaxed, in the same magnetic order, the pressure changes by +3.52 and −3.21 GPa, which is a bulk modulus of 168 GPa.", "The integral of the spin density's size, which is 0.31 μB per atom, changes by −5.84% when squeezed and by +4.32% when stretched, so d ln m/d ln V is 2.54. The net moment changes by −0.068 and +0.049 μB per formula unit.", "The remaining notes are on the crystal's structure and ground state.", "DFT often gives a metal weak moments that the real one lacks, so this one's may not be real."]}, "run_times": {"this_property": ["r²SCAN relaxation in a fixed cell, 3 runs (6 atoms, 10×10×10 k-mesh, spin-polarised, 3 steps): 15 to 17 s each on 16 vCPUs (AMD EPYC), summing to 49 s."]}}